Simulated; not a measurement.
{"formula": "Ba3ZnAl4", "space_group": "Pmmn", "property": "Bader charges", "method": {"name": "r²SCAN, with Bader's analysis of the density", "program": "our DFT code", "known_error": "In our tests on over 100 crystals, our DFT code's and VASP's mean charges of an element differed by 0.01 e in the median, and by about 0.3 e at most, in perchlorates, where our DFT code's match a calculation with all the electrons."}, "notes": ["Sites are numbered by element in the order of the structure's list, and are given only where an element's atoms differ by 0.05 e or more.", "A Bader charge is not an oxidation state: in a salt it's usually smaller, and in an alloy it also counts how the atoms share the space.", "Our own script averages the atoms' charges, and gives any maximum of the density on a bond between two like atoms of a non-metal or metalloid to those atoms.", "Electrons between the atoms, as in an electride, count as an atom's unless the density has a maximum there."], "structure": {"origin_choice": 2, "cell": {"a": 6.22, "b": 12.941, "c": 6.259}, "sites": [["Ba", "2a", 0.25, 0.25, 0.0268], ["Ba", "4e", 0.25, 0.5034, 0.6904], ["Zn", "2b", 0.25, 0.75, 0.8213], ["Al", "4e", 0.25, 0.6439, 0.1898], ["Al", "4f", 0.5094, 0.25, 0.5237]], "relaxed_in": "r²SCAN", "starting_structure": "a calculated one from the Alexandria database"}, "values": {"mean_charges_e": {"Ba": 1.14, "Zn": -1.15, "Al": -0.57}, "charges_of_unlike_sites_e": {"Al1": -0.69, "Al2": -0.45}, "mean_basin_volumes_Å3": {"Ba": 32.0, "Zn": 26.6, "Al": 32.3}}, "ground_state": {"method": "r²SCAN", "program": "our DFT code", "energy_above_hull_meV_per_atom": 18, "magnetic_order": "none"}, "run_times": {"this_property": ["Our DFT code, r²SCAN single point with Bader charges (16 atoms, 180 k-points): 20 s on 16 vCPUs (AMD EPYC)."]}}